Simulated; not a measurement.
{"formula": "Ni9Ge2Si", "space_group": "P4/mmm", "property": "Bader charges", "method": {"name": "r²SCAN, with Bader's analysis of the density", "program": "our DFT code", "known_error": "In our tests on over 100 crystals, our DFT code's and VASP's mean charges of an element differed by 0.01 e in the median, and by about 0.3 e at most, in perchlorates, where our DFT code's match a calculation with all the electrons."}, "notes": ["A Bader charge is not an oxidation state: in a salt it's usually smaller, and in an alloy it also counts how the atoms share the space.", "Our own script averages the atoms' charges, and gives any maximum of the density on a bond between two like atoms of a non-metal or metalloid to those atoms.", "Electrons between the atoms, as in an electride, count as an atom's unless the density has a maximum there."], "caution": "The crystal's structure or ground state is in some doubt; see the notes after the results.", "structure": {"cell": {"a": 3.51, "c": 10.531}, "sites": [["Ni", "1a", 0, 0, 0], ["Ni", "2e", 0, 0.5, 0.5], ["Ni", "2g", 0, 0, 0.331], ["Ni", "4i", 0, 0.5, 0.161], ["Ge", "2h", 0.5, 0.5, 0.3312], ["Si", "1c", 0.5, 0.5, 0]], "relaxed_in": "r²SCAN", "starting_structure": "a calculated one from the Alexandria database"}, "values": {"mean_charges_e": {"Ni": -0.1, "Ge": 0.23, "Si": 0.46}, "mean_basin_volumes_Å3": {"Ni": 10.5, "Ge": 12.2, "Si": 10.7}}, "ground_state": {"method": "r²SCAN", "program": "our DFT code", "energy_above_hull_meV_per_atom": 0, "magnetic_order": "ferromagnetic", "kind_of_order_is_decided_in_this_method": false}, "notes_on_the_results": {"notes": ["The remaining notes are on the crystal's structure and ground state.", "The magnetic order is undecided, since no order with opposed spins was tried. DFT often gives a metal weak moments that the real one lacks, so this one's may not be real."]}, "run_times": {"this_property": ["Our DFT code, r²SCAN single point with Bader charges (12 atoms, 726 k-points, spin-polarised): 1.9 min on 16 vCPUs (AMD EPYC)."]}}